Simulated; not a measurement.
{"formula": "NaCa2CrCl8", "space_group": "P2/m", "property": "refractive index and optical absorption", "method": {"name": "r²SCAN+U+rVV10 by independent particles, moved to HSE06's gap, without excitons, local fields, phonons or spin–orbit coupling", "program": "dft", "known_error": "We have no test on magnets, and in our tests on 54 other crystals with direct gaps over 1.2 eV, it missed the refractive index measured below the gap by 3% on average."}, "notes": ["In a magnet one shift for all transitions is crude, and those within an ion's own shell, which colour many such crystals, are missing.", "The onsets share the error of HSE06's gap. In our tests on 44 magnetic insulators of 3d metals, HSE06 missed the measured gap, mostly an edge of absorption, by 0.7 eV on average, and was usually too wide.", "The remaining notes are on the crystal's structure and ground state.", "In our tests on five chlorides and bromides, the gap in r²SCAN with a U was up to 1.5 eV too narrow.", "r²SCAN+U+rVV10 can choose the wrong magnetic order, or give one to a crystal that really has none."], "structure": {"cell": {"a": 5.935, "b": 8.054, "c": 6.205, "beta": 90.23}, "sites": [["Na", "1a", 0, 0, 0], ["Ca", "2l", 0.5, 0.2514, 0.5], ["Cr", "1b", 0, 0.5, 0], ["Cl", "2m", 0.2629, 0, 0.3406], ["Cl", "2n", 0.2335, 0.5, 0.3176], ["Cl", "4o", 0.2249, 0.2881, 0.8516]], "relaxed_in": "r²SCAN+U+rVV10 (U = 1 eV on Cr)", "starting_structure": "a calculated one from the Alexandria database"}, "values": {"refractive_index_at_long_wavelengths": 1.76, "electronic_permittivity": 3.09, "refractive_index_at_589_nm": 1.79, "refractive_index_at_589_nm_by_polarisation": {"at 41° from c": 1.79, "at 40° from a": 1.79, "along b": 1.8}, "birefringence_at_long_wavelengths": 0.02, "birefringence_at_589_nm": 0.02, "abbe_number": 28, "onset_of_direct_absorption_at_1_per_μm_eV": 3.81, "onset_above_band_gap_eV": 0.03, "onset_of_direct_absorption_at_10_per_μm_eV": 4.85, "direct_absorption_at_589_nm_per_μm": 0, "efficiency_of_an_ideal_solar_cell_0.5_μm_thick_by_direct_absorption_percent": 0.2}, "ground_state": {"method": "r²SCAN+U+rVV10", "program": "dft", "energy_above_hull_meV_per_atom": 54, "magnetic_order": "antiferromagnetic"}, "notes_on_the_results": {"notes": ["Every transition is moved up by 1.16 eV, which makes the least direct gap 3.79 eV, as in HSE06. That is also its band gap, to within 0.02 eV.", "The transition across r²SCAN+U+rVV10's least direct gap is forbidden or nearly so: its Kane energy 2|p|²/m is under 0.01 eV. The first transition at that point whose mean Kane energy is 1 eV or more lies 1.96 eV higher.", "Some polarisation reaches 1 per μm at 3.79 eV, and at 4.09 eV all of them do, a spread of 0.30 eV. The first polarisation lies at 28° from c and the last along b, 90° apart.", "Up to 11 eV, the mean ε₂, smoothed by 0.1 eV, has peaks of 2.9 at 6.4 eV, 2.8 at 8.5 eV and 3.6 at 10.4 eV."]}, "run_times": {"this_property": ["HSE06 single point with band energies (24 atoms, 18 k-points, bands at 8 k-points, spin-polarised): 90 s on 32 vCPUs (Intel Xeon).", "r²SCAN+U+rVV10 single point with independent-particle optics (24 atoms, 72 k-points, 36-point k-mesh for the optics, 237 bands, k·p interpolation between the k-points, spin-polarised): 3.0 min on 16 vCPUs (Intel Xeon).", "r²SCAN+U+rVV10 single point with independent-particle optics (24 atoms, 72 k-points, 1 k-point for the optics, 78 empty bands, spin-polarised): 51 s on 16 vCPUs (AMD EPYC).", "Together these used 1.8 vCPU-hours."]}}